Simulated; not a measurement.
{"material": "Ni₂In on AlGaN₂(0001)", "family": "contacts to nitride semiconductors", "design": {"semiconductor": "AlGaN2", "face": "(0001)", "contact": "Ni2In"}, "name": "Ni₂In on AlGaN₂(0001)", "semiconductor": "AlGaN2", "semiconductor_face": "(0001)", "contact": "Ni2In", "contact_structure": "relaxed from COD 7063465", "contact_space_group": "P6_3/mmc", "spin": "none, so any magnetic order is left out", "terminating_element": null, "segregated_element": null, "method": "Periodic cells of alternating semiconductor and contact, each with two interfaces and its own orientation of the contact, which takes the strain. The learned potential PET-MAD chose each cell's endings and arrangement. Our DFT code then relaxed all but the semiconductor's middle in r²SCAN (with that build's own PAW datasets, at 510 eV). That build's own runs of the bulk crystals set its energies and levels against tables of the crystals' lattices, energies of formation and HSE06 band edges. Those tables and the comparison with measurements were made beforehand, with older builds of our DFT code. A barrier joins r²SCAN's Fermi level to the bulk's HSE06 band edges through the electrostatic potential in that middle, with spin–orbit coupling in the valence edge. It is the named face's, and the interface energy is the mean of that face's and the opposite one's. The interface energy is against the bulk semiconductor and the strained contact, whose strain energy is the learned potential's, at the chemical potentials given, which are in the middle of any range that is left free, and against the pure element for any added atoms. That with no reservoir has each cell at the potentials that favour it least, of those that the two crystals allow with the difference between the two mixed elements held as given. A relaxation has settled once its forces are under 0.12 eV/Å and the next step promises under 0.03 eV, or once they are under 0.35 eV/Å and two steps have gained under 0.03 eV.", "check_against_measurements": {"summary": "This method failed its comparison with measurements on such contacts. Against published electron barriers of 13 contacts on GaN and AlN, it was 1.16 eV off (root mean square), though studies of n-type and p-type layers differ by more than that among themselves. Within one study, the difference between two contacts was 1.00 eV off, which is worse than the 0.42 eV of predicting none. AlGaN₂, BN, most compounds and interface energies are unchecked. That comparison came before the search was made to favour stoichiometric faces, and a rerun of most of its cases was still worse than predicting none. The calculated gaps of GaN and AlN are 3.15 and 5.61 eV, against a measured 3.43 (Liu et al., MRS Proceedings) and 6.02 (Physical Review B 82, 075208, 2010). So these values are this method's, and aren't known to be a real contact's.", "properties": {}}, "notes": ["across this face the ordered alloy is a stack of pure planes, and each face is tried with only three of its four endings, so which parent compound's layer the contact meets, and a surplus of up to a plane, needn't be a preference", "on this polar face the barrier is rough, as the potential's slope in the semiconductor's middle is followed in a straight line to the face", "every interface is clean and at 0 K; the search lets the outer 3 to 4 Å of each crystal mix, which for a reactive metal can take up most or all of the contact, as that may be only 11 Å thick", "the search is short and can miss the lowest arrangement, and the barriers have no image lowering or band bending", "the k-mesh is shifted to leave out the zone's centre, so states at a band's very edge aren't sampled; a negative barrier means that the Fermi level lies in the band, and its size is rough", "VASP supplied the band edges' small steps from the k-mesh to the true extrema, and the spin–orbit shift", "the two mixed elements' chemical potentials differ as the energies of formation of AlN and GaN do, or as nearly as the contact allows", "in choosing the cells, any more or less N than a stoichiometric face has was priced at whichever end of the semiconductor's range of chemical potentials favours it least", "AlGaN₂ is an ordered crystal, which stands for the alloy with equal parts", "the search could add or remove outer atoms, so the element that meets the contact needn't be the one that usually ends this face"], "electron_barrier_eV": 1.72, "hole_barrier_eV": 2.47, "hse06_band_gap_eV": 4.18, "interface_energy_J_per_m2": null, "interface_energy_with_no_reservoir_J_per_m2": null, "values_are": "means over the cells", "cells_without_a_result": 0, "barrier_standard_error_eV": 0.2, "barrier_standard_error_is": "from these cells' scatter", "chemical_potentials_against_the_elements_eV": {"Al": -2.6, "Ga": -0.65, "N": -0.65, "Ni": -0.01, "In": -0.02}, "cells": [{"contact_face": "(0001)", "contact_strains_percent": [-2.4, -2.4], "area_angstrom2": 60.0, "formula": "Al28Ga35In25N63Ni42", "electron_barrier_eV": 1.52, "hole_barrier_eV": 2.67, "interface_energy_J_per_m2": null, "rough_electron_barrier_at_the_opposite_face_eV": 2.53, "k_mesh": [4, 4, 1], "largest_force_eV_per_angstrom": 0.097, "relaxation_settled": true, "thickest_mixed_layer_angstrom": 0.0, "contact_atoms": 67, "contact_atoms_over_3.6_angstrom_from_the_semiconductors": 52, "structure_from_the_learned_potential": {"lattice_angstrom": [[-1.573, 8.172, 0.0], [-6.291, -5.448, 0.0], [-1.277, -5.045, 39.254]], "species": ["In", "In", "In", "In", "Ni", "Ni", "Ni", "Ni", "Ni", "Ni", "Ni", "Ni", "In", "In", "In", "Ni", "In", "In", "Ni", "N", "N", "N", "N", "N", "N", "N", "Ga", "Ga", "Ga", "Ga", "Ga", "Ga", "Ga", "N", "N", "N", "N", "N", "N", "N", "Al", "Al", "Al", "Al", "Al", "Al", "Al", "N", "N", "N", "N", "N", "N", "N", "Ga", "Ga", "Ga", "Ga", "Ga", "Ga", "Ga", "N", "N", "N", "N", "N", "N", "N", "Al", "Al", "Al", "Al", "Al", "Al", "Al", "N", "N", "N", "N", "N", "N", "N", "Ga", "Ga", "Ga", "Ga", "Ga", "Ga", "Ga", "N", "N", "N", "N", "N", "N", "N", "Al", "Al", "Al", "Al", "Al", "Al", "Al", "N", "N", "N", "N", "N", "N", "N", "Ga", "Ga", "Ga", "Ga", "Ga", "Ga", "Ga", "N", "N", "N", "N", "N", "N", "N", "Al", "Al", "Al", "Al", "Al", "Al", "Al", "N", "N", "N", "N", "N", "N", "N", "Ga", "Ga", "Ga", "Ga", "Ga", "Ga", "Ga", "Ni", "Ni", "In", "Ni", "In", "In", "In", "Ni", "Ni", "Ni", "Ni", "Ni", "Ni", "Ni", "Ni", "Ni", "In", "In", "In", "In", "Ni", "Ni", "Ni", "Ni", "Ni", "In", "Ni", "In", "Ni", "In", "Ni", "In", "Ni", "Ni", "Ni", "Ni", "Ni", "In", "Ni", "In", "Ni", "In", "Ni", "In", "Ni", "Ni", "Ni", "Ni"], "cartesian_positions_angstrom": [[-6.918, 0.159, -15.767], [-3.326, -1.166, -15.58], [-6.348, -4.163, -15.63], [-4.061, 2.506, -15.621], [-5.524, 4.592, -15.403], [-1.627, 3.276, -15.382], [-3.413, 4.57, -14.225], [-5.707, -1.789, -14.294], [-2.552, 6.811, -14.554], [-4.764, 0.516, -14.259], [-2.242, 0.985, -14.371], [-6.343, 2.364, -14.329], [-4.203, -3.267, -12.751], [-1.849, 2.973, -12.735], [-6.586, 0.138, -12.619], [-4.57, 2.578, -12.599], [-3.244, -0.314, -12.494], [-0.258, 0.087, -12.587], [-3.032, 5.751, -12.342], [-4.702, 2.716, -10.641], [-4.692, -2.761, -10.569], [-1.576, 2.74, -10.54], [-3.138, 5.466, -10.486], [-6.303, 0.002, -10.466], [-3.162, -0.026, -10.398], [-0.018, 0.022, -10.454], [-3.157, 1.829, -9.885], [-4.7, 4.511, -9.877], [-6.285, -3.597, -9.876], [-6.261, 1.841, -9.882], [-4.747, -0.958, -9.848], [-1.585, 4.541, -9.834], [-1.57, -0.916, -9.787], [-3.148, 1.82, -7.912], [-4.714, 4.532, -7.905], [-6.282, 1.824, -7.913], [-6.292, -3.622, -7.908], [-4.728, -0.922, -7.893], [-1.577, 4.538, -7.882], [-1.569, -0.91, -7.853], [-3.155, 0.002, -7.325], [-6.282, -5.439, -7.321], [-6.293, 0.004, -7.325], [-4.717, -2.732, -7.318], [-4.715, 2.724, -7.318], [-1.576, 2.721, -7.319], [-3.148, 5.442, -7.304], [-4.718, -2.726, -5.428], [-6.293, 0.003, -5.431], [-3.151, 0.004, -5.431], [-4.719, 2.724, -5.428], [0.003, 0.003, -5.429], [-1.573, 2.722, -5.428], [-3.149, 5.446, -5.417], [-6.291, -3.631, -4.758], [-1.573, 4.54, -4.76], [-4.72, -0.907, -4.762], [-6.291, 1.817, -4.759], [-1.574, -0.904, -4.764], [-3.146, 1.817, -4.759], [-4.72, 4.538, -4.756], [-6.291, -3.632, -2.798], [-1.573, 4.54, -2.798], [-4.718, -0.908, -2.798], [-6.291, 1.816, -2.798], [-1.573, -0.908, -2.798], [-3.145, 1.816, -2.798], [-4.718, 4.54, -2.798], [-4.718, -2.724, -2.226], [-6.291, -0.0, -2.226], [-3.145, -0.0, -2.226], [-4.718, 2.724, -2.226], [0.0, 0.0, -2.226], [-1.573, 2.724, -2.226], [-3.145, 5.448, -2.226], [-4.718, -2.724, -0.334], [-6.291, -0.0, -0.334], [-3.145, -0.0, -0.334], [-4.718, 2.724, -0.334], [0.0, 0.0, -0.334], [-1.573, 2.724, -0.334], [-3.145, 5.448, -0.334], [-6.291, -3.632, 0.334], [-1.573, 4.54, 0.334], [-4.718, -0.908, 0.334], [-6.291, 1.816, 0.334], [-1.573, -0.908, 0.334], [-3.145, 1.816, 0.334], [-4.718, 4.54, 0.334], [-6.291, -3.632, 2.3], [-1.573, 4.54, 2.3], [-4.718, -0.908, 2.3], [-6.291, 1.816, 2.3], [-1.573, -0.908, 2.3], [-3.145, 1.816, 2.3], [-4.718, 4.54, 2.3], [-4.718, -2.724, 2.872], [-6.291, -0.0, 2.872], [-3.145, -0.0, 2.872], [-4.718, 2.724, 2.872], [0.0, 0.0, 2.872], [-1.573, 2.724, 2.872], [-3.145, 5.448, 2.872], [-4.722, -2.725, 4.777], [-6.293, 0.002, 4.775], [-3.145, 0.003, 4.774], [-4.718, 2.725, 4.773], [-0.003, 0.003, 4.771], [-1.573, 2.722, 4.779], [-3.146, 5.454, 4.771], [-6.291, -3.637, 5.43], [-1.577, 4.541, 5.416], [-4.716, -0.905, 5.416], [-6.295, 1.824, 5.419], [-1.572, -0.903, 5.426], [-3.148, 1.817, 5.427], [-4.714, 4.543, 5.42], [-6.296, 1.828, 7.385], [-1.575, -0.906, 7.403], [-4.709, -0.904, 7.397], [-1.578, 4.539, 7.398], [-6.286, -3.647, 7.423], [-3.149, 1.822, 7.422], [-4.712, 4.545, 7.394], [-4.707, -2.723, 7.927], [-4.738, 2.736, 7.953], [-1.564, 2.723, 7.932], [-6.291, 0.016, 7.913], [-3.149, 5.459, 7.958], [-3.136, 0.001, 7.957], [-1.579, 8.143, 7.996], [-6.298, 0.014, 9.79], [-4.696, -2.715, 9.843], [-4.76, 2.763, 9.863], [-3.145, 5.464, 9.875], [-1.548, 2.71, 9.869], [-1.587, 8.102, 9.915], [-3.128, 0.009, 9.886], [-4.708, 4.573, 10.506], [-3.171, 1.862, 10.441], [-4.757, -0.886, 10.431], [-1.544, 4.561, 10.441], [-6.237, -3.688, 10.449], [-6.273, 1.763, 10.67], [-1.596, -0.919, 10.729], [-3.613, 0.299, 12.204], [-1.319, 2.735, 12.178], [-5.557, -4.59, 13.037], [-5.96, 1.206, 13.055], [-3.824, 2.745, 13.114], [-1.925, 5.145, 13.094], [-5.136, -1.596, 13.144], [-2.301, -1.393, 13.142], [-1.805, 0.884, 13.853], [-4.153, 0.4, 14.562], [-4.902, 4.838, 14.256], [-1.774, 7.216, 14.584], [-0.979, 3.097, 14.577], [-5.594, 2.566, 15.108], [-2.68, 4.869, 15.611], [-4.924, -1.934, 15.698], [-6.488, 0.09, 15.787], [-2.462, -1.128, 15.806], [-6.047, -4.253, 16.027], [-3.118, 2.345, 15.961], [-4.938, 4.634, 16.744], [-1.855, 7.055, 17.299], [-4.236, 0.166, 17.22], [-0.958, 3.264, 17.055], [-2.639, -1.527, 18.461], [-2.696, 4.662, 18.305], [-5.781, -4.494, 18.8], [-5.526, 2.325, 17.742], [-3.524, 2.445, 19.382], [-1.911, 0.863, 18.249], [-6.536, 0.084, 18.574], [-5.076, -2.074, 18.379], [-5.092, 4.342, 19.684], [-2.028, 6.954, 19.762], [-4.312, 0.112, 19.804], [-1.091, 2.95, 19.734], [-2.875, 4.365, 20.899], [-2.744, -1.652, 21.1], [-5.883, 2.006, 20.19], [-5.938, -4.614, 21.345], [-2.076, 0.788, 20.785], [-3.888, 2.163, 21.836], [-5.199, -2.23, 20.97], [-6.732, -0.224, 21.172], [-5.176, 4.304, 22.251], [-2.134, 6.714, 22.448], [-4.466, -0.195, 22.611], [-1.262, 2.858, 22.212]]}, "structure_relaxed_in_r2scan": {"lattice_angstrom": [[-1.573, 8.172, 0.0], [-6.291, -5.448, 0.0], [-1.282, -5.268, 39.194]], "species": ["In", "In", "In", "In", "Ni", "Ni", "Ni", "Ni", "Ni", "Ni", "Ni", "Ni", "In", "In", "In", "Ni", "In", "In", "Ni", "N", "N", "N", "N", "N", "N", "N", "Ga", "Ga", "Ga", "Ga", "Ga", "Ga", "Ga", "N", "N", "N", "N", "N", "N", "N", "Al", "Al", "Al", "Al", "Al", "Al", "Al", "N", "N", "N", "N", "N", "N", "N", "Ga", "Ga", "Ga", "Ga", "Ga", "Ga", "Ga", "N", "N", "N", "N", "N", "N", "N", "Al", "Al", "Al", "Al", "Al", "Al", "Al", "N", "N", "N", "N", "N", "N", "N", "Ga", "Ga", "Ga", "Ga", "Ga", "Ga", "Ga", "N", "N", "N", "N", "N", "N", "N", "Al", "Al", "Al", "Al", "Al", "Al", "Al", "N", "N", "N", "N", "N", "N", "N", "Ga", "Ga", "Ga", "Ga", "Ga", "Ga", "Ga", "N", "N", "N", "N", "N", "N", "N", "Al", "Al", "Al", "Al", "Al", "Al", "Al", "N", "N", "N", "N", "N", "N", "N", "Ga", "Ga", "Ga", "Ga", "Ga", "Ga", "Ga", "Ni", "Ni", "In", "Ni", "In", "In", "In", "Ni", "Ni", "Ni", "Ni", "Ni", "Ni", "Ni", "Ni", "Ni", "In", "In", "In", "In", "Ni", "Ni", "Ni", "Ni", "Ni", "In", "Ni", "In", "Ni", "In", "Ni", "In", "Ni", "Ni", "Ni", "Ni", "Ni", "In", "Ni", "In", "Ni", "In", "Ni", "In", "Ni", "Ni", "Ni", "Ni"], "cartesian_positions_angstrom": [[-6.953, 0.17, -15.762], [-3.244, -1.194, -15.553], [-6.365, -4.199, -15.601], [-4.046, 2.545, -15.59], [-5.545, 4.596, -15.376], [-1.61, 3.287, -15.348], [-3.472, 4.486, -14.046], [-5.717, -1.828, -14.224], [-2.534, 6.759, -14.492], [-4.772, 0.459, -14.356], [-2.249, 1.001, -14.347], [-6.357, 2.359, -14.308], [-4.215, -3.312, -12.709], [-1.8, 2.955, -12.692], [-6.584, 0.153, -12.644], [-4.547, 2.493, -12.625], [-3.285, -0.325, -12.509], [-0.283, 0.127, -12.584], [-3.015, 5.818, -12.311], [-4.695, 2.719, -10.637], [-4.686, -2.767, -10.535], [-1.573, 2.744, -10.501], [-3.138, 5.468, -10.462], [-6.302, 0.009, -10.471], [-3.167, -0.024, -10.398], [-0.022, 0.025, -10.442], [-3.158, 1.829, -9.892], [-4.692, 4.508, -9.873], [-6.283, -3.597, -9.865], [-6.26, 1.844, -9.9], [-4.751, -0.954, -9.857], [-1.579, 4.55, -9.835], [-1.577, -0.91, -9.79], [-3.148, 1.821, -7.9], [-4.712, 4.531, -7.89], [-6.282, 1.827, -7.907], [-6.292, -3.623, -7.887], [-4.728, -0.921, -7.883], [-1.576, 4.543, -7.868], [-1.571, -0.907, -7.843], [-3.156, 0.004, -7.327], [-6.282, -5.44, -7.324], [-6.291, 0.007, -7.329], [-4.716, -2.73, -7.321], [-4.714, 2.722, -7.32], [-1.575, 2.724, -7.322], [-3.148, 5.444, -7.307], [-4.715, -2.726, -5.42], [-6.291, 0.004, -5.425], [-3.149, 0.003, -5.424], [-4.718, 2.724, -5.42], [0.004, 0.002, -5.422], [-1.574, 2.723, -5.42], [-3.148, 5.446, -5.411], [-6.29, -3.631, -4.767], [-1.571, 4.54, -4.767], [-4.72, -0.907, -4.769], [-6.29, 1.817, -4.765], [-1.573, -0.905, -4.771], [-3.146, 1.816, -4.765], [-4.719, 4.538, -4.763], [-6.291, -3.632, -2.798], [-1.573, 4.54, -2.798], [-4.718, -0.908, -2.798], [-6.291, 1.816, -2.798], [-1.573, -0.908, -2.798], [-3.145, 1.816, -2.798], [-4.718, 4.54, -2.798], [-4.718, -2.724, -2.226], [-6.291, 0.0, -2.226], [-3.145, 0.0, -2.226], [-4.718, 2.724, -2.226], [0.0, 0.0, -2.226], [-1.573, 2.724, -2.226], [-3.145, 5.448, -2.226], [-4.718, -2.724, -0.334], [-6.291, 0.0, -0.334], [-3.145, 0.0, -0.334], [-4.718, 2.724, -0.334], [0.0, 0.0, -0.334], [-1.573, 2.724, -0.334], [-3.145, 5.448, -0.334], [-6.291, -3.632, 0.334], [-1.573, 4.54, 0.334], [-4.718, -0.908, 0.334], [-6.291, 1.816, 0.334], [-1.573, -0.908, 0.334], [-3.145, 1.816, 0.334], [-4.718, 4.54, 0.334], [-6.291, -3.632, 2.3], [-1.573, 4.54, 2.3], [-4.718, -0.908, 2.3], [-6.291, 1.816, 2.3], [-1.573, -0.908, 2.3], [-3.145, 1.816, 2.3], [-4.718, 4.54, 2.3], [-4.718, -2.724, 2.872], [-6.291, 0.0, 2.872], [-3.145, 0.0, 2.872], [-4.718, 2.724, 2.872], [0.0, 0.0, 2.872], [-1.573, 2.724, 2.872], [-3.145, 5.448, 2.872], [-4.72, -2.729, 4.769], [-6.292, 0.0, 4.768], [-3.142, 0.002, 4.767], [-4.715, 2.724, 4.767], [0.0, 0.002, 4.764], [-1.567, 2.72, 4.773], [-3.142, 5.448, 4.765], [-6.289, -3.64, 5.44], [-1.574, 4.537, 5.428], [-4.715, -0.909, 5.416], [-6.293, 1.821, 5.423], [-1.567, -0.909, 5.425], [-3.144, 1.818, 5.43], [-4.714, 4.541, 5.424], [-6.293, 1.822, 7.377], [-1.568, -0.912, 7.382], [-4.709, -0.909, 7.373], [-1.572, 4.533, 7.395], [-6.284, -3.648, 7.418], [-3.143, 1.823, 7.401], [-4.71, 4.544, 7.384], [-4.704, -2.721, 7.949], [-4.733, 2.731, 7.961], [-1.562, 2.718, 7.967], [-6.281, 0.009, 7.931], [-3.144, 5.457, 7.971], [-3.133, -0.003, 7.946], [-1.576, 8.139, 8.011], [-6.276, 0.005, 9.795], [-4.68, -2.71, 9.85], [-4.749, 2.748, 9.853], [-3.138, 5.463, 9.873], [-1.541, 2.702, 9.891], [-1.587, 8.093, 9.911], [-3.121, 0.004, 9.829], [-4.693, 4.556, 10.525], [-3.176, 1.829, 10.472], [-4.722, -0.874, 10.493], [-1.535, 4.572, 10.464], [-6.208, -3.7, 10.49], [-6.271, 1.76, 10.701], [-1.616, -0.91, 10.747], [-3.624, 0.357, 12.309], [-1.358, 2.756, 12.122], [-5.566, -4.5, 13.04], [-5.951, 1.281, 13.055], [-3.824, 2.845, 13.134], [-1.874, 5.182, 13.106], [-5.129, -1.52, 13.202], [-2.247, -1.343, 13.11], [-1.836, 0.941, 13.893], [-4.191, 0.516, 14.653], [-4.891, 4.938, 14.241], [-1.82, 7.288, 14.564], [-1.001, 3.159, 14.542], [-5.631, 2.645, 15.095], [-2.659, 4.974, 15.6], [-4.963, -1.822, 15.738], [-6.501, 0.205, 15.809], [-2.503, -1.071, 15.812], [-6.028, -4.156, 15.982], [-3.213, 2.512, 16.007], [-4.932, 4.694, 16.714], [-1.883, 7.122, 17.304], [-4.244, 0.284, 17.294], [-0.967, 3.372, 17.01], [-2.617, -1.366, 18.541], [-2.734, 4.737, 18.31], [-5.858, -4.43, 19.115], [-5.682, 2.435, 17.765], [-3.542, 2.399, 19.213], [-1.823, 0.98, 18.036], [-6.533, 0.082, 18.553], [-5.049, -2.075, 18.364], [-5.059, 4.321, 19.645], [-2.0, 6.874, 19.797], [-4.323, 0.072, 19.82], [-1.127, 2.976, 19.669], [-2.865, 4.308, 20.898], [-2.808, -1.725, 21.142], [-5.868, 1.987, 20.215], [-5.964, -4.866, 21.582], [-1.952, 0.652, 20.509], [-3.777, 1.976, 21.696], [-5.25, -2.502, 20.917], [-6.654, -0.347, 21.149], [-5.15, 4.107, 22.19], [-2.144, 6.445, 22.474], [-4.489, -0.302, 22.745], [-1.246, 2.696, 22.14]]}}, {"contact_face": "(10-10)", "contact_strains_percent": [5.1, -1.6], "area_angstrom2": 68.5, "formula": "Al32Ga40In22N72Ni39", "electron_barrier_eV": 1.92, "hole_barrier_eV": 2.26, "interface_energy_J_per_m2": null, "rough_electron_barrier_at_the_opposite_face_eV": 2.26, "k_mesh": [6, 2, 1], "largest_force_eV_per_angstrom": 0.115, "relaxation_settled": true, "thickest_mixed_layer_angstrom": 0.0, "contact_atoms": 61, "contact_atoms_over_3.6_angstrom_from_the_semiconductors": 45, "structure_from_the_learned_potential": {"lattice_angstrom": [[-0.0, 5.448, 0.0], [-12.582, 0.0, 0.0], [3.232, 0.17, 36.418]], "species": ["Ni", "Ni", "Ni", "Ni", "Ni", "Ni", "In", "In", "In", "Ni", "Ni", "Ni", "In", "Ni", "N", "N", "N", "N", "N", "N", "N", "N", "Ga", "Ga", "Ga", "Ga", "Ga", "Ga", "Ga", "Ga", "N", "N", "N", "N", "N", "N", "N", "N", "Al", "Al", "Al", "Al", "Al", "Al", "Al", "Al", "N", "N", "N", "N", "N", "N", "N", "N", "Ga", "Ga", "Ga", "Ga", "Ga", "Ga", "Ga", "Ga", "N", "N", "N", "N", "N", "N", "N", "N", "Al", "Al", "Al", "Al", "Al", "Al", "Al", "Al", "N", "N", "N", "N", "N", "N", "N", "N", "Ga", "Ga", "Ga", "Ga", "Ga", "Ga", "Ga", "Ga", "N", "N", "N", "N", "N", "N", "N", "N", "Al", "Al", "Al", "Al", "Al", "Al", "Al", "Al", "N", "N", "N", "N", "N", "N", "N", "N", "Ga", "Ga", "Ga", "Ga", "Ga", "Ga", "Ga", "Ga", "N", "N", "N", "N", "N", "N", "N", "N", "Al", "Al", "Al", "Al", "Al", "Al", "Al", "Al", "N", "N", "N", "N", "N", "N", "N", "N", "Ga", "Ga", "Ga", "Ga", "Ga", "Ga", "Ga", "Ga", "In", "In", "Ni", "Ni", "In", "In", "In", "In", "Ni", "Ni", "Ni", "Ni", "Ni", "Ni", "Ni", "Ni", "Ni", "Ni", "Ni", "Ni", "In", "In", "In", "In", "In", "In", "Ni", "Ni", "Ni", "Ni", "Ni", "Ni", "Ni", "Ni", "Ni", "Ni", "Ni", "Ni", "In", "In", "In", "In", "In", "In", "Ni", "Ni", "Ni"], "cartesian_positions_angstrom": [[-10.586, 1.285, -14.341], [-6.369, 1.441, -14.282], [-2.137, 1.332, -14.248], [-10.619, 4.292, -14.384], [-2.1, 4.251, -14.333], [-6.375, 4.176, -14.091], [-0.24, 0.03, -12.709], [-3.675, -0.018, -12.589], [-8.904, 0.063, -12.649], [-5.155, 2.562, -12.412], [-7.506, 2.571, -12.403], [-1.458, 2.792, -12.473], [-10.926, 2.794, -12.433], [-6.285, 0.292, -12.289], [-4.729, 2.722, -10.557], [-1.559, 2.721, -10.592], [-7.866, 2.716, -10.533], [-3.172, 5.436, -10.493], [0.001, 5.456, -10.536], [-9.42, 5.446, -10.509], [-6.294, -0.009, -10.44], [-10.995, 2.73, -10.355], [-3.15, 1.829, -9.923], [-1.584, 4.528, -9.9], [-6.286, 1.821, -9.841], [-4.733, 4.51, -9.838], [-7.86, 4.513, -9.844], [-11.003, 4.586, -9.835], [-9.39, 1.8, -9.818], [-0.032, 1.814, -9.846], [-3.145, 1.82, -7.932], [-1.572, 4.537, -7.925], [-4.719, 4.53, -7.884], [-6.289, 1.817, -7.876], [-7.866, 4.53, -7.88], [-11.011, 4.554, -7.886], [-9.425, 1.81, -7.872], [-0.01, 1.814, -7.892], [-3.144, 0.004, -7.343], [-6.291, 5.443, -7.316], [-11.011, 2.725, -7.327], [-4.712, 2.718, -7.316], [-1.583, 2.726, -7.328], [-0.01, 5.448, -7.317], [-7.857, 2.722, -7.295], [-9.432, 5.444, -7.3], [-9.439, -0.002, -5.414], [-11.013, 2.724, -5.434], [-6.291, 5.446, -5.424], [-7.864, 2.723, -5.41], [-3.144, 5.451, -5.444], [-4.714, 2.722, -5.424], [-0.006, -0.001, -5.428], [-1.576, 2.727, -5.434], [-11.014, 4.538, -4.758], [-12.585, 1.817, -4.763], [-7.863, 4.541, -4.753], [-9.441, 1.818, -4.756], [-4.714, 4.54, -4.764], [-6.288, 1.815, -4.757], [-1.578, 4.541, -4.761], [-3.144, 1.814, -4.76], [-11.009, 4.54, -2.798], [-12.582, 1.816, -2.798], [-7.864, 4.54, -2.798], [-9.436, 1.816, -2.798], [-4.718, 4.54, -2.798], [-6.291, 1.816, -2.798], [-1.573, 4.54, -2.798], [-3.145, 1.816, -2.798], [-9.436, 0.0, -2.226], [-11.009, 2.724, -2.226], [-6.291, 5.448, -2.226], [-7.864, 2.724, -2.226], [-3.145, 5.448, -2.226], [-4.718, 2.724, -2.226], [0.0, 0.0, -2.226], [-1.573, 2.724, -2.226], [-9.436, 0.0, -0.334], [-11.009, 2.724, -0.334], [-6.291, 5.448, -0.334], [-7.864, 2.724, -0.334], [-3.145, 5.448, -0.334], [-4.718, 2.724, -0.334], [0.0, 0.0, -0.334], [-1.573, 2.724, -0.334], [-11.009, 4.54, 0.334], [-12.582, 1.816, 0.334], [-7.864, 4.54, 0.334], [-9.436, 1.816, 0.334], [-4.718, 4.54, 0.334], [-6.291, 1.816, 0.334], [-1.573, 4.54, 0.334], [-3.145, 1.816, 0.334], [-11.009, 4.54, 2.3], [-12.582, 1.816, 2.3], [-7.864, 4.54, 2.3], [-9.436, 1.816, 2.3], [-4.718, 4.54, 2.3], [-6.291, 1.816, 2.3], [-1.573, 4.54, 2.3], [-3.145, 1.816, 2.3], [-9.436, 0.0, 2.872], [-11.009, 2.724, 2.872], [-6.291, 5.448, 2.872], [-7.864, 2.724, 2.872], [-3.145, 5.448, 2.872], [-4.718, 2.724, 2.872], [0.0, 0.0, 2.872], [-1.573, 2.724, 2.872], [-9.436, -0.002, 4.772], [-11.006, 2.726, 4.776], [-6.296, 5.45, 4.772], [-7.863, 2.726, 4.776], [-3.151, 5.45, 4.764], [-4.73, 2.721, 4.772], [0.005, 0.001, 4.769], [-1.57, 2.724, 4.767], [-11.005, 4.544, 5.437], [-12.578, 1.815, 5.424], [-7.864, 4.541, 5.439], [-9.432, 1.813, 5.427], [-4.725, 4.541, 5.419], [-6.3, 1.812, 5.441], [-1.573, 4.545, 5.408], [-3.149, 1.821, 5.413], [-3.149, 1.83, 7.376], [-9.429, 1.814, 7.393], [0.004, 1.812, 7.402], [-4.719, 4.541, 7.384], [-7.858, 4.543, 7.414], [-1.58, 4.548, 7.364], [-11.001, 4.545, 7.424], [-6.3, 1.804, 7.435], [-0.022, -0.015, 7.952], [-1.574, 2.741, 7.92], [-10.99, 2.715, 7.948], [-7.882, 2.733, 7.976], [-4.72, 2.735, 7.938], [-3.148, 0.012, 7.933], [-9.416, 0.014, 7.996], [-6.279, 5.42, 7.998], [-0.061, -0.043, 9.873], [-7.894, 2.728, 9.882], [-4.738, 2.744, 9.85], [-1.569, 2.75, 9.814], [-10.982, 2.712, 9.848], [-3.148, 0.048, 9.815], [-9.4, 0.021, 9.908], [-6.249, 5.394, 9.934], [-11.018, 4.544, 10.43], [-1.662, 4.524, 10.62], [-6.302, 1.808, 10.383], [-0.018, 1.81, 10.417], [-9.44, 1.824, 10.673], [-3.141, 1.876, 10.463], [-7.854, 4.512, 10.697], [-4.625, 4.529, 10.633], [-7.213, 1.088, 12.947], [-3.115, 1.164, 13.043], [-3.106, 3.909, 12.69], [-7.836, 3.912, 13.178], [-12.024, 1.551, 12.937], [-5.285, 3.994, 14.002], [-1.05, 4.084, 14.223], [-10.376, 4.526, 13.048], [-5.219, 1.361, 14.649], [-9.51, 2.113, 13.493], [-1.156, 1.433, 14.819], [-11.578, 5.518, 15.162], [-3.168, 5.345, 15.286], [-7.278, 5.294, 15.201], [-11.527, 2.69, 15.174], [-3.206, 2.632, 15.228], [-7.317, 2.546, 15.151], [-9.35, 3.927, 15.278], [-0.892, 2.882, 16.786], [-5.36, 2.848, 16.671], [-9.414, 1.191, 16.026], [-0.943, 0.175, 16.963], [-5.293, 0.176, 16.861], [-11.006, 4.06, 17.325], [-3.143, 3.832, 17.552], [-7.766, 3.958, 17.376], [-11.492, 1.559, 17.544], [-3.125, 1.363, 17.48], [-7.335, 1.476, 17.51], [-1.033, 4.206, 19.157], [-5.254, 4.197, 19.089], [-9.426, 4.304, 19.307], [-1.077, 1.784, 19.061], [-5.186, 1.772, 19.004], [-9.426, 1.78, 18.932], [-11.522, 2.979, 19.718], [-3.13, 2.93, 19.948], [-7.335, 2.934, 19.758], [-11.587, 0.318, 19.81], [-3.122, 0.251, 19.887], [-7.277, 0.292, 19.752], [-0.966, 2.974, 21.556], [-5.274, 2.977, 21.507], [-9.457, 2.93, 21.467], [-1.072, 0.238, 21.407], [-5.203, 0.234, 21.304], [-9.423, 0.31, 21.231]]}, "structure_relaxed_in_r2scan": {"lattice_angstrom": [[0.0, 5.448, 0.0], [-12.582, 0.0, 0.0], [3.223, 0.155, 36.388]], "species": ["Ni", "Ni", "Ni", "Ni", "Ni", "Ni", "In", "In", "In", "Ni", "Ni", "Ni", "In", "Ni", "N", "N", "N", "N", "N", "N", "N", "N", "Ga", "Ga", "Ga", "Ga", "Ga", "Ga", "Ga", "Ga", "N", "N", "N", "N", "N", "N", "N", "N", "Al", "Al", "Al", "Al", "Al", "Al", "Al", "Al", "N", "N", "N", "N", "N", "N", "N", "N", "Ga", "Ga", "Ga", "Ga", "Ga", "Ga", "Ga", "Ga", "N", "N", "N", "N", "N", "N", "N", "N", "Al", "Al", "Al", "Al", "Al", "Al", "Al", "Al", "N", "N", "N", "N", "N", "N", "N", "N", "Ga", "Ga", "Ga", "Ga", "Ga", "Ga", "Ga", "Ga", "N", "N", "N", "N", "N", "N", "N", "N", "Al", "Al", "Al", "Al", "Al", "Al", "Al", "Al", "N", "N", "N", "N", "N", "N", "N", "N", "Ga", "Ga", "Ga", "Ga", "Ga", "Ga", "Ga", "Ga", "N", "N", "N", "N", "N", "N", "N", "N", "Al", "Al", "Al", "Al", "Al", "Al", "Al", "Al", "N", "N", "N", "N", "N", "N", "N", "N", "Ga", "Ga", "Ga", "Ga", "Ga", "Ga", "Ga", "Ga", "In", "In", "Ni", "Ni", "In", "In", "In", "In", "Ni", "Ni", "Ni", "Ni", "Ni", "Ni", "Ni", "Ni", "Ni", "Ni", "Ni", "Ni", "In", "In", "In", "In", "In", "In", "Ni", "Ni", "Ni", "Ni", "Ni", "Ni", "Ni", "Ni", "Ni", "Ni", "Ni", "Ni", "In", "In", "In", "In", "In", "In", "Ni", "Ni", "Ni"], "cartesian_positions_angstrom": [[-10.579, 1.315, -14.321], [-6.386, 1.458, -14.277], [-2.126, 1.372, -14.247], [-10.602, 4.312, -14.356], [-2.102, 4.266, -14.315], [-6.387, 4.198, -14.079], [-0.248, 0.045, -12.693], [-3.694, 0.015, -12.581], [-8.928, 0.076, -12.623], [-5.195, 2.547, -12.408], [-7.545, 2.561, -12.4], [-1.354, 2.796, -12.474], [-11.048, 2.816, -12.418], [-6.306, 0.31, -12.291], [-4.726, 2.718, -10.554], [-1.543, 2.724, -10.587], [-7.868, 2.713, -10.525], [-3.171, 5.436, -10.497], [-0.001, 5.459, -10.529], [-9.42, 5.443, -10.495], [-6.295, -0.01, -10.436], [-10.995, 2.726, -10.342], [-3.144, 1.832, -9.935], [-1.583, 4.526, -9.902], [-6.286, 1.818, -9.85], [-4.734, 4.508, -9.843], [-7.857, 4.511, -9.842], [-11.004, 4.582, -9.832], [-9.393, 1.8, -9.818], [-0.03, 1.814, -9.832], [-3.141, 1.821, -7.936], [-1.571, 4.537, -7.923], [-4.717, 4.529, -7.883], [-6.288, 1.816, -7.877], [-7.866, 4.528, -7.874], [-11.011, 4.556, -7.878], [-9.424, 1.81, -7.864], [-0.01, 1.813, -7.88], [-3.143, 0.004, -7.344], [-6.289, 5.444, -7.316], [-11.008, 2.725, -7.322], [-4.71, 2.717, -7.319], [-1.583, 2.727, -7.326], [-0.01, 5.447, -7.311], [-7.854, 2.719, -7.294], [-9.43, 5.444, -7.297], [-9.436, -0.003, -5.411], [-11.01, 2.724, -5.427], [-6.289, 5.446, -5.422], [-7.861, 2.722, -5.408], [-3.143, 5.451, -5.441], [-4.712, 2.72, -5.424], [-0.004, -0.002, -5.421], [-1.576, 2.726, -5.431], [-11.012, 4.538, -4.758], [-12.584, 1.818, -4.763], [-7.86, 4.539, -4.754], [-9.438, 1.816, -4.756], [-4.713, 4.539, -4.766], [-6.285, 1.813, -4.758], [-1.578, 4.54, -4.761], [-3.143, 1.813, -4.761], [-11.009, 4.54, -2.798], [-12.582, 1.816, -2.798], [-7.864, 4.54, -2.798], [-9.436, 1.816, -2.798], [-4.718, 4.54, -2.798], [-6.291, 1.816, -2.798], [-1.573, 4.54, -2.798], [-3.145, 1.816, -2.798], [-9.436, 0.0, -2.226], [-11.009, 2.724, -2.226], [-6.291, 5.448, -2.226], [-7.864, 2.724, -2.226], [-3.145, 5.448, -2.226], [-4.718, 2.724, -2.226], [0.0, 0.0, -2.226], [-1.573, 2.724, -2.226], [-9.436, 0.0, -0.334], [-11.009, 2.724, -0.334], [-6.291, 5.448, -0.334], [-7.864, 2.724, -0.334], [-3.145, 5.448, -0.334], [-4.718, 2.724, -0.334], [0.0, 0.0, -0.334], [-1.573, 2.724, -0.334], [-11.009, 4.54, 0.334], [-12.582, 1.816, 0.334], [-7.864, 4.54, 0.334], [-9.436, 1.816, 0.334], [-4.718, 4.54, 0.334], [-6.291, 1.816, 0.334], [-1.573, 4.54, 0.334], [-3.145, 1.816, 0.334], [-11.009, 4.54, 2.3], [-12.582, 1.816, 2.3], [-7.864, 4.54, 2.3], [-9.436, 1.816, 2.3], [-4.718, 4.54, 2.3], [-6.291, 1.816, 2.3], [-1.573, 4.54, 2.3], [-3.145, 1.816, 2.3], [-9.436, 0.0, 2.872], [-11.009, 2.724, 2.872], [-6.291, 5.448, 2.872], [-7.864, 2.724, 2.872], [-3.145, 5.448, 2.872], [-4.718, 2.724, 2.872], [0.0, 0.0, 2.872], [-1.573, 2.724, 2.872], [-9.431, -0.004, 4.773], [-11.004, 2.725, 4.774], [-6.295, 5.448, 4.77], [-7.859, 2.724, 4.776], [-3.148, 5.446, 4.763], [-4.726, 2.72, 4.77], [0.01, -0.003, 4.767], [-1.568, 2.718, 4.765], [-11.0, 4.541, 5.441], [-12.574, 1.811, 5.426], [-7.86, 4.539, 5.444], [-9.43, 1.811, 5.43], [-4.724, 4.539, 5.421], [-6.296, 1.808, 5.445], [-1.57, 4.54, 5.407], [-3.148, 1.818, 5.414], [-3.147, 1.824, 7.376], [-9.425, 1.808, 7.392], [0.01, 1.805, 7.398], [-4.72, 4.535, 7.383], [-7.854, 4.536, 7.421], [-1.574, 4.539, 7.36], [-10.996, 4.542, 7.422], [-6.297, 1.798, 7.43], [-0.017, -0.02, 7.963], [-1.568, 2.732, 7.926], [-10.987, 2.712, 7.96], [-7.877, 2.724, 7.989], [-4.72, 2.728, 7.948], [-3.144, 0.001, 7.929], [-9.413, 0.011, 8.006], [-6.275, 5.419, 8.01], [-0.054, -0.052, 9.875], [-7.886, 2.721, 9.891], [-4.733, 2.731, 9.851], [-1.559, 2.737, 9.811], [-10.976, 2.707, 9.854], [-3.143, 0.032, 9.799], [-9.396, 0.023, 9.914], [-6.238, 5.387, 9.946], [-11.009, 4.539, 10.451], [-1.663, 4.51, 10.637], [-6.29, 1.804, 10.431], [-0.009, 1.804, 10.434], [-9.436, 1.829, 10.712], [-3.133, 1.856, 10.461], [-7.849, 4.508, 10.686], [-4.607, 4.511, 10.656], [-7.22, 1.109, 12.935], [-3.104, 1.157, 13.029], [-3.092, 3.914, 12.667], [-7.833, 3.917, 13.162], [-12.037, 1.541, 12.945], [-5.26, 4.027, 13.987], [-1.055, 4.106, 14.202], [-10.36, 4.576, 13.063], [-5.229, 1.399, 14.614], [-9.518, 2.156, 13.376], [-1.155, 1.456, 14.801], [-11.599, 5.505, 15.186], [-3.168, 5.374, 15.284], [-7.293, 5.272, 15.17], [-11.526, 2.699, 15.158], [-3.204, 2.619, 15.236], [-7.324, 2.562, 15.135], [-9.359, 3.914, 15.278], [-0.891, 2.883, 16.782], [-5.372, 2.854, 16.659], [-9.428, 1.195, 15.936], [-0.972, 0.193, 16.939], [-5.292, 0.189, 16.812], [-11.056, 4.042, 17.329], [-3.15, 3.848, 17.522], [-7.742, 3.938, 17.368], [-11.476, 1.519, 17.53], [-3.146, 1.368, 17.518], [-7.373, 1.424, 17.463], [-1.04, 4.216, 19.126], [-5.264, 4.218, 19.046], [-9.433, 4.347, 19.247], [-1.065, 1.784, 19.038], [-5.227, 1.777, 18.962], [-9.432, 1.822, 18.879], [-11.541, 2.981, 19.733], [-3.142, 2.91, 19.906], [-7.338, 2.957, 19.754], [-11.584, 0.322, 19.801], [-3.132, 0.233, 19.883], [-7.298, 0.307, 19.737], [-0.995, 2.989, 21.542], [-5.282, 2.992, 21.473], [-9.454, 2.948, 21.402], [-1.063, 0.255, 21.38], [-5.225, 0.251, 21.281], [-9.43, 0.32, 21.212]]}}], "notes_on_the_results": {"why_null": "Values of interface_energy_J_per_m2 and interface_energy_with_no_reservoir_J_per_m2 that aren't known to be sound are left out."}, "run_times": ["structure search with the learned potential PET-MAD, 2 runs (193 to 205 atoms): 1,027 to 1,054 s each on 16 vCPUs (AMD EPYC).", "r²SCAN relaxation of a contact's cell in our DFT code, 2 runs (193 to 205 atoms): 178 to 279 s each on 16 vCPUs (AMD EPYC).", "r²SCAN single point of a contact's cell in our DFT code, 2 runs (193 to 205 atoms): 80 s each on 32 vCPUs (AMD EPYC).", "r²SCAN single point of the bulk semiconductor in our DFT code (4 atoms): 4 s on 16 vCPUs (AMD EPYC).", "r²SCAN single points of the bulk references in our DFT code, 2 runs (1 to 4 atoms): 5 to 9 s each on 8 vCPUs (AMD EPYC, Intel Xeon).", "r²SCAN single points of the bulk references in our DFT code, 5 runs (1 to 6 atoms): 4 to 9 s each on 16 vCPUs (AMD EPYC, Intel Xeon)."]}